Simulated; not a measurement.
{"formula": "Re", "space_group": "P6_3/mmc", "property": "relaxed structure and ground state", "method": {"name": "vdW-DF3-opt2", "program": "VASP 6.6.1", "in_general": "The crystal is relaxed with density functional theory in VASP, a plane-wave PAW code, using vdW-DF3-opt2, a nonlocal van der Waals functional, with spin. DFT starts from a learned potential's guess (PET-MAD or PET-OMat) where that lies near the starting structure, and from the starting structure too where the guess goes far. A few collinear magnetic orders are tried wherever a moment survives, and the relaxation keeps the starting symmetry unless such an order lowers it. All this is at 0 K, for perfectly ordered crystals, without zero-point energy, spin–orbit coupling or a Hubbard U. VASP gives the energies, forces and stresses, and our own optimiser moves the atoms and the cell, with the stress corrected for the finite cutoff."}, "structure": {"cell": {"a": 2.764, "c": 4.459}, "sites": [["Re", "2c", "1/3", "2/3", 0.25]], "relaxed_in": "vdW-DF3-opt2", "starting_structure": "a measured one from the Crystallography Open Database", "before_relaxation": {"space_group": "P6_3/mmc", "cell": {"a": 2.761, "c": 4.458}, "sites": [["Re", "2c", "1/3", "2/3", 0.25]]}}, "values": {"volume_Å3_per_atom": 14.75, "density_g_per_cm3": 20.96, "formation_energy_eV_per_atom": 0.0, "band_gap_eV": 0.0, "magnetic_order": "none"}, "measured": ["Measured at an unlisted temperature: a = 2.761 Å and c = 4.458 Å (Wyckoff, Crystal Structures, volume 1, 1963; COD 9008512). The relaxed volume is 0.2% larger."], "notes_on_the_results": {"notes": ["Relaxed Re: space group P6_3/mmc, 2 atoms in the primitive cell, 14.75 Å³ per atom, 20.96 g/cm³", "Neighbours: Re has 12 Re (6 at 2.74 and 6 at 2.76 Å) [anticuboctahedron].", "Formation energy: 0.000 eV per atom, from hcp Re (space group P6_3/mmc).", "Magnetism: no moments. No lower state came from starting with parallel spins.", "Band gap (vdW-DF3-opt2): none, so it is a metal. The density of states at the Fermi level, averaged over about 0.1 eV, is 0.81 per eV per atom."]}, "run_times": {"this_calculation": ["VASP, vdW-DF3-opt2 single point, 3 runs (2 atoms, light settings): from 12 s (196 k-points, spin-polarised) to 26 s (1,764 k-points, spin-polarised) on 16 vCPUs, summing to 52 s.", "The learned potential PET-OMat, finite-difference Hessian to precondition DFT's relaxation, 2 runs (2 atoms): 10 to 11 s each on 4 vCPUs (AMD EPYC).", "VASP, vdW-DF3-opt2 relaxation, 2 runs (2 atoms, 3 steps): 59 s (2,025 k-points) and 66 s (4,332 k-points) on 16 vCPUs.", "VASP, vdW-DF3-opt2 single point with band energies (2 atoms, 1,764 k-points, bands at 300 k-points): 38 s on 16 vCPUs (AMD EPYC).", "Together these used 59 vCPU-minutes."]}}